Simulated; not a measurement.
{"formula": "Zr3Ti3N", "space_group": "Fd-3m", "property": "Bader charges", "method": {"name": "r²SCAN, with Bader's analysis of the density", "program": "our DFT code", "known_error": "In our tests on over 100 crystals, our DFT code's and VASP's mean charges of an element differed by 0.01 e in the median, and by about 0.3 e at most, in perchlorates, where our DFT code's match a calculation with all the electrons."}, "notes": ["Sites are numbered by element in the order of the structure's list, and are given only where an element's atoms differ by 0.05 e or more.", "A Bader charge is not an oxidation state: in a salt it's usually smaller, and in an alloy it also counts how the atoms share the space.", "Our own script averages the atoms' charges, and gives any maximum of the density on a bond between two like atoms of a non-metal or metalloid to those atoms.", "Electrons between the atoms, as in an electride, count as an atom's unless the density has a maximum there.", "The remaining notes are on the crystal's structure and ground state.", "r²SCAN can give a metal moments that are too large, or that the real one lacks, and can choose the wrong order."], "structure": {"origin_choice": 2, "cell": {"a": 12.529}, "sites": [["Zr", "48f", 0.4444, 0.125, 0.125], ["Ti", "16c", 0, 0, 0], ["Ti", "32e", 0.207, 0.207, 0.207], ["N", "16d", 0.5, 0.5, 0.5]], "relaxed_in": "r²SCAN", "starting_structure": "a calculated one from the Alexandria database"}, "values": {"mean_charges_e": {"Zr": 0.88, "Ti": -0.24, "N": -1.93}, "charges_of_unlike_sites_e": {"Ti1": -0.41, "Ti2": -0.15}, "mean_basin_volumes_Å3": {"Zr": 18.1, "Ti": 18.5, "N": 13.0}}, "ground_state": {"method": "r²SCAN", "program": "our DFT code", "energy_above_hull_meV_per_atom": 106, "magnetic_order": "ferromagnetic"}, "run_times": {"this_property": ["Our DFT code, r²SCAN single point with Bader charges (28 atoms, 6×6×6 k-mesh, spin-polarised): 70 s on 16 vCPUs (Intel Xeon)."]}}